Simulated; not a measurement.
{"formula": "Cu2CoSiS4", "space_group": "I-42m", "property": "barrier to an ion's migration", "of": {"ion": "Cu", "charge": 1, "mechanism": "vacancy", "path": "the easiest"}, "method": {"name": "HSE06 in a supercell, on paths from nudged elastic bands in the learned potential PET-OMat", "program": "The DFT code, with UPET 0.3.1 and ASE 3.30 for the paths", "known_error": "In our tests on 21 barriers of charged defects in insulators, nearly all of them vacancies, HSE06 missed the measured one by 0.16 eV on average and was too low in 17, where r²SCAN missed by 0.13 eV; none of those tests was on a magnet."}, "notes": ["The barrier is the least energy, above the lowest form of one isolated vacancy, at which the hops that were found join into an endless path. The energy to make the vacancy, its binding to other defects, and zero-point motion are left out.", "The supercell has 64 atoms and repeats every 10.4 Å, with the crystal's lattice held. The vacancy is made by removing Cu⁺, against a uniform background charge, so no polaron goes with it. The lattice is r²SCAN's, and HSE06's own could give another barrier. The potential has no notion of charge, so its own energies may be those of another charge.", "The potential's own figures and the size corrections come from structures that the learned potential PET-OMat relaxed and DFT didn't. The potential was trained on PBE, and has no notion of charge.", "Each energy has its own size correction, for the strain between the defect and its periodic copies, which the potential finds in a cell of 320 atoms.", "HSE06 samples the supercell's whole zone with a mesh of 9 k-points.", "PET-OMat takes no spins as input, and learned mostly from parallel ones.", "The search follows a limited number of forms and hops, and can miss a lower path.", "Fixed settings of the search for hops, unless a run says otherwise: BFGS relaxes the defect's forms to 0.015 eV/Å or for 150 steps, whichever comes first. Each hop is first relaxed halfway along, in up to 5 of the roomiest ways past the atoms in between. Only hops that may bear on a barrier, and a few more, get a band, by one of those ways. Another way gets one only if its middle lies below that band's top, so a lower way can be missed. A band starts with 5 to 9 images between its ends, and has springs of 1 eV/Å² and the improved tangent. FIRE moves it to 0.3 eV/Å or for 25 steps, and then, with its top image climbing and looser limits for the others, to 0.04 eV/Å or for 80 steps. A band that passes a resting place is split there. A top image that hasn't settled is then moved on its own, by BFGS. A hop is given up if its ends relax to other places, if over 0.12 eV/Å is left on its top image, or if an atom jumps over 2.2 Å between images. In a larger cell BFGS relaxes each form and saddle to 0.01 eV/Å or for 110 steps, with a saddle kept from moving along its unstable mode, or along its band if none is found. It counts as lost there if its fastest atom's distance to one of its 4 nearest neighbours changes by over 0.3 Å. Any band still running 120 minutes into the search is stopped, and so is any relaxation at 180 minutes.", "Fixed settings of the denser bands in PET-OMat: up to 12 hops that still have no saddle, and may decide the easiest path or the barrier that was asked for, get such bands from two starts, and keep the lower. Those have 7 to 35 images between their ends, whatever number the run has set, and springs of 5 eV/Å². FIRE moves them whole for up to 250 steps, and only then do their top images climb, by BFGS. They are given up 220 minutes into the search, and in this potential the search's other two limits on time are 180 minutes longer than usual.", "Fixed settings of DFT's correction of a hop: it takes up to 10 quasi-Newton steps, which start from the potential's force constants and move no atom over 0.2 Å. They end once the next is predicted to change the energy by under 0.02 eV, or 0.06 after the last that is allowed, and that change is added. A saddle whose first forces reach 0.15 eV/Å (rms) is also tested by a step off it, if any step is left. HSE06 takes its own such steps after the semilocal functional's, from that one's geometry and force constants wherever it has settled the cell.", "The remaining notes are on the crystal's structure and ground state.", "r²SCAN can choose the wrong magnetic order, or give one to a crystal that really has none."], "caution": "The crystal's structure or ground state is in some doubt; see the notes after the results.", "values": {"barrier_eV": 0.91, "path_crosses_the_crystal": "in the ab plane", "hops_calculated_in_DFT": [{"between": "two Cu sites", "length_Å": 3.67, "direction": "along ⟨110⟩", "saddle_above_the_lowest_form_eV": 0.91}], "neighbours_of_the_moving_ion": {"at_the_limiting_saddle": "3 S at 2.21 to 2.47 Å, 2 more S at 2.69 Å and 1 Si at 2.71 Å", "nearest_other_atom_there": "Co at 2.72 Å", "nearest_S_there_had_they_not_moved": "2.05 to 2.59 Å", "nearest_S_when_it_is_on_its_lattice_site": "4 at 2.27 Å"}, "size_correction_in_the_barrier_eV": -0.02, "by_the_learned_potential_alone": {"barrier_eV": 0.77, "energies_along_the_limiting_hop_without_size_correction_eV": [0.0, 0.21, 0.49, 0.71, 0.79, 0.71, 0.49, 0.2, 0.0], "limiting_hop_bows_by_Å": 0.8}}, "structure": {"cell": {"a": 5.195, "c": 10.42}, "sites": [["Cu", "4d", 0, 0.5, 0.25], ["Co", "2a", 0, 0, 0], ["Si", "2b", 0, 0, 0.5], ["S", "8i", 0.2376, 0.2376, 0.3785]], "relaxed_in": "r²SCAN", "starting_structure": "a measured one from the Crystallography Open Database"}, "ground_state": {"method": "r²SCAN", "program": "dft", "energy_above_hull_meV_per_atom": 0, "magnetic_order": "antiferromagnetic"}, "notes_on_the_results": {"notes": ["For comparison, r²SCAN by the DFT code puts the limiting saddle 0.89 eV above the same form of the vacancy, with the same correction for the cell's size, where HSE06 has 0.91. r²SCAN's forces were already small for the vacancy, which it left as the potential had relaxed it.", "The supercell's net moment is 0.0 μB with the vacancy at rest, and 0.0 at the saddle. Each was started from one pattern of spins, and other states of the spins or orbitals, which weren't searched, could shift the barrier.", "On the vacancy as the potential had relaxed it, HSE06 found forces of 0.32 eV/Å (rms), and took 2 steps, which moved atoms by up to 0.04 Å. On the saddle as r²SCAN had relaxed it, HSE06 found forces of 0.29 eV/Å (rms), and took 1 step, which moved atoms by up to 0.08 Å.", "Of 3 candidate hops, the potential has a finished band for each. With no correction for the cell's size, it has the limiting hop's top at 0.79 eV. The lowest hops that this calculation left to the potential are one of 5.21 Å along c, with its top at 1.14 eV; one of 5.20 Å along a, at 1.36 eV.", "HSE06's barrier was sought only for the easiest path. In the semilocal functional, the easiest path takes 0.89 eV, and joining hops into one network in all three directions takes 1.29 eV, by a calculation that rests partly on structures which only the potential relaxed.", "In the supercell the potential has 0.79 eV for the saddle that limits its own easiest path, and on the same structures, with no atom moved, a second potential, MACE-MPA-0, has 0.71 eV.", "The remaining notes are on the crystal's structure and ground state.", "Without a U, the gap in r²SCAN of a compound with moments on an open d shell can be several times too narrow."]}, "run_times": {"this_property": ["PBEsol+U single point, 2 runs (16 atoms, 15 k-points, spin-polarised): 12 to 13 s each on 4 vCPUs (AMD EPYC).", "PBEsol+U search for the lowest filling of the orbitals (16 atoms, 15 k-points, spin-polarised, light settings): 44 s on 4 vCPUs (AMD EPYC).", "HSE06 single point, 2 runs (16 atoms, 15 k-points, spin-polarised): 22 to 27 s each on 16 vCPUs (AMD EPYC).", "HSE06 single point, 6 runs (63 atoms, 9 k-points, spin-polarised, charged cell): 3.8 to 4.5 min each on 32 vCPUs (AMD EPYC), summing to 24 min.", "r²SCAN single point (16 atoms, 15 k-points, spin-polarised): 18 s on 4 vCPUs (AMD EPYC).", "r²SCAN single point, 3 runs (63 atoms, 9 k-points, spin-polarised, charged cell): 48 to 50 s each on 16 vCPUs (AMD EPYC), summing to 2.5 min.", "The learned potential PET-OMat, relaxations and nudged elastic bands for a vacancy's hops, then single points of the smaller cell in MACE-MPA-0 (63 atoms, at least 3 paths, minima and saddles relaxed again with 319 atoms): 2.8 min on 16 vCPUs (AMD EPYC).", "The learned potential PET-OMat, finite-difference Hessian to precondition DFT's steps, 2 runs (63 atoms): 26 to 41 s each on 4 vCPUs.", "Together these used 15 vCPU-hours."]}}